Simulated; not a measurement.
{"formula": "PtGe", "space_group": "Pnma", "property": "relaxed structure and ground state", "method": {"name": "r²SCAN", "program": "dft", "spin_orbit_shift_from": {"band gap": "r²SCAN+SOC", "formation energy": "r²SCAN+SOC"}, "in_general": "The crystal is relaxed with density functional theory in a plane-wave PAW code, using r²SCAN, a meta-GGA functional, with spin. DFT starts from a learned potential's guess (PET-MAD or PET-OMat) where that lies near the starting structure, and from the starting structure too where the guess goes far. A few collinear magnetic orders are tried wherever a moment survives, and the relaxation keeps the starting symmetry unless such an order lowers it. All this is at 0 K, for perfectly ordered crystals, without zero-point energy, spin–orbit coupling, a Hubbard U or long-range dispersion forces."}, "values": {"volume_Å3_per_atom": 16.42, "density_g_per_cm3": 13.54, "formation_energy_eV_per_atom": -0.471, "cohesive_energy_eV_per_atom": 5.25, "band_gap_eV": 0.0, "formation_energy_with_spin_orbit_eV_per_atom": -0.438, "band_gap_with_spin_orbit_eV": 0.0, "magnetic_order": "none"}, "structure": {"cell": {"a": 5.777, "b": 3.712, "c": 6.125}, "sites": [["Pt", "4c", 0.003, 0.25, 0.1935], ["Ge", "4c", 0.3131, 0.25, 0.9129]], "relaxed_in": "r²SCAN", "starting_structure": "a measured one from the Crystallography Open Database", "before_relaxation": {"space_group": "Pnma", "cell": {"a": 5.719, "b": 3.697, "c": 6.084}, "sites": [["Pt", "4c", 0.0005, 0.25, 0.1908], ["Ge", "4c", 0.315, 0.25, 0.91]]}}, "measured": ["Measured at an unlisted temperature: a = 5.719 Å, b = 3.697 Å and c = 6.084 Å (Graeber et al., Acta Crystallographica B 29, 1991, 1973; COD 2107071). The relaxed volume is 2.1% larger. In the measured cell, the relaxed fractional coordinates put every atom within 0.03 Å of its measured place."], "notes_on_the_results": {"notes": ["Relaxed PtGe: space group Pnma, 8 atoms in the primitive cell, 16.42 Å³ per atom, 13.54 g/cm³", "Neighbours: Pt has 6 Ge at 2.48 to 2.68 Å and 4 Pt (2 at 2.97 and 2 at 3.01 Å). Ge has 6 Pt at 2.48 to 2.68 Å. The shortest Ge–Ge distance is 3.04 Å.", "Formation energy: −0.471 eV per atom, from fcc Pt (space group Fm-3m) and Ge (space group Fd-3m).", "Magnetism: no moments. No lower state came from starting with parallel spins.", "Band gap (r²SCAN): none, so it is a metal. Its electrons could fill whole bands, but these overlap the next by at least 1.59 eV. The density of states at the Fermi level, averaged over about 0.1 eV, is 0.24 per eV per atom.", "In r²SCAN it is a metal with spin–orbit coupling and without it. The coupling raises the density of states at the Fermi level by 0.01 per eV per atom, to 0.25.", "In r²SCAN the coupling raises the formation energy by 0.033 eV per atom, to −0.438."]}, "run_times": {"this_calculation": ["r²SCAN single point, 5 runs (8 atoms): from 9 s (72 k-points, spin-polarised) to 44 s (648 k-points) on 4 vCPUs, summing to 2.0 min.", "r²SCAN relaxation, 2 runs (8 atoms): 8 s (300 k-points, 5 steps) and 10 s (648 k-points, 4 steps) on 16 vCPUs (AMD EPYC).", "r²SCAN single point with band energies (8 atoms, 350 k-points, bands at 271 k-points): 10 s on 16 vCPUs (AMD EPYC).", "r²SCAN single point with density of states (8 atoms, 160 k-points, 1,280-point k-mesh for the density of states): 13 s on 4 vCPUs (AMD EPYC).", "r²SCAN+SOC single point with density of states (8 atoms, 160 k-points, 1,280-point k-mesh for the density of states): 25 s on 16 vCPUs (AMD EPYC).", "Together these used 23 vCPU-minutes."]}}